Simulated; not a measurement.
{"reaction": "[Ba(OH)2]2 → 2 Ba(OH)2", "what": "Splitting the dimer of dihydroxobarium, in the gas", "ligands": {"OH": "hydroxo"}, "about": "Each species is calculated as one uncharged molecule in vacuum, in its lowest form found, whatever its form in a real solid, liquid or vapour. Molecules are chosen to fill series, and some have never been made.", "series": ["Splitting the dimer of M(OH)2, in the gas", "Splitting the dimer of BaZ2, in the gas"], "method": {"program": "The DFT code, in Gaussian basis sets, with all electrons and scalar relativity (X2C).", "structures": "Shapes, conformers and spins were searched with the learned potential OrbMol-v2. The lowest few of each spin were then relaxed in PBE0-D3(BJ), which also gave the harmonic vibrations. That used x2c-TZVPPall on C and H, and the energies' basis on other atoms.", "energies": "Single points on those structures, each with a search for lower electronic states, in x2c-TZVPPall (quadruple zeta from K on) with added diffuse functions, and with no counterpoise correction. Open shells are unrestricted, and so is a singlet where that lowers it. Each species has the spin that is lowest in ωB97M-V, which is the main method. ωB97M(2) is a double hybrid.", "CCSD(T)": "On restricted Hartree–Fock orbitals, in x2c-TZVPPall, plus MP2's change on going to x2c-QZVPPall with added diffuse functions. Hf to Hg instead have cc-pwCVTZ-PP and cc-pwCVQZ-PP, with core potentials. The valence is correlated, with any shells just under it, and the rest is frozen. It isn't extrapolated to a complete basis.", "thermal_terms": "An ideal gas at 1 bar, of rigid rotors with PBE0-D3(BJ)'s unscaled harmonic vibrations. The entropy of modes under about 100 cm⁻¹ is damped by Grimme's formula. Only one conformer counts, so entropies and free energies of floppy molecules are rough. All the methods share these terms, and the spin–orbit shift.", "charges_and_bond_orders": "Intrinsic charges and spin populations come from the DFT code's own form of intrinsic atomic orbitals, and bond orders are Wiberg–Mayer indices in similar orbitals.", "spin_orbit_coupling": "Its shift is that of self-consistent two-component PBE0, in a triple-zeta basis with spin–orbit core potentials on heavy atoms. A light degenerate radical has its first-order lowering instead, and a free F, Cl or Br atom has its hydride's shift plus that lowering (an atom's from the DFT code's built-in PBE atom)."}, "check_against_measurements": "This reaction counts as unchecked, as the check had too few cases like it. On 20 measured enthalpies of splitting dimers (halides of Li, Na, K, Al, Ga, In, Sn and Fe, and Al2Me6), ωB97M-V is off by a mean of 5 kJ/mol (3.1%), and passes the marks that were set beforehand.", "check_of_the_search": "Of 139 random reactions that were searched again, with 2.5 times the effort and other random starts, 0 of 263 species and 2 of 32 saddles came out over 4 kJ/mol lower. The largest fall in a barrier was 41 kJ/mol (13%). The reaction enthalpies moved by a mean of 0.1 kJ/mol (0.04%). That leaves out 1 whose repeat hadn't ended.", "products_less_reactants": {"enthalpy_at_298_K_kJ_per_mol": {"ωB97M-V": 215.1, "PBE0-D3(BJ)": 198.3, "r²SCAN-D4": 203.9, "ωB97M(2)": 217.4, "CCSD(T)": 220.4}, "agreement": "The 5 values agree on its sign. They span 22 kJ/mol, or 10% of ωB97M-V's.", "its_parts_kJ_per_mol": {"ωB97M-V electronic energy": 218.9, "spin–orbit shift": -0.2, "PBE0-D3(BJ) zero-point energy": -0.6, "heating to 298 K": -3.0}, "PBE0-D3(BJ)_entropy_at_298_K_J_per_mol_K": 154, "ωB97M-V_Gibbs_energy_at_1_bar_kJ_per_mol": {"298 K": 169, "500 K": 137, "700 K": 106}, "D3(BJ)_dispersion's_part_of_PBE0's_value_kJ_per_mol": 9.2}, "ceilings_on_the_rate": {"method": "A rough ceiling, as no path was searched: the equilibrium constant, times the rate at which the two products would rejoin if every collision of hard spheres 5 Å across did so, and at most kT/h. A barrier to rejoining, a change of spin or the need to line up makes the real rate lower, perhaps by powers of ten. It's the forward rate alone, in the high-pressure limit, so a small molecule at a reactor's pressure can be far slower, and a surface far faster. The rates aren't checked against measurements, and an error of 10 kJ/mol changes one 8-fold at 300 °C. The methods share their entropies, whose error can be tenfold too, and isn't in the spread.", "200 °C": {"log10_of_the_rate_per_s": {"ωB97M-V": -6.3, "PBE0-D3(BJ)": -4.4, "r²SCAN-D4": -5.0, "ωB97M(2)": -6.5, "CCSD(T)": -6.8}, "spread_across_methods_in_powers_of_ten": 2.4, "in_ωB97M-V": {"set_by": "the products' parting", "ΔH_kJ_per_mol": 212, "log10_of_the_prefactor_of_exp(−ΔH/RT)_per_s": 17.1}}, "300 °C": {"log10_of_the_rate_per_s": {"ωB97M-V": -2.2, "PBE0-D3(BJ)": -0.6, "r²SCAN-D4": -1.1, "ωB97M(2)": -2.4, "CCSD(T)": -2.6}, "spread_across_methods_in_powers_of_ten": 2.0, "in_ωB97M-V": {"set_by": "the products' parting", "ΔH_kJ_per_mol": 210, "log10_of_the_prefactor_of_exp(−ΔH/RT)_per_s": 17.0}}, "400 °C": {"log10_of_the_rate_per_s": {"ωB97M-V": 0.7, "PBE0-D3(BJ)": 2.0, "r²SCAN-D4": 1.6, "ωB97M(2)": 0.5, "CCSD(T)": 0.3}, "spread_across_methods_in_powers_of_ten": 1.7, "in_ωB97M-V": {"set_by": "the products' parting", "ΔH_kJ_per_mol": 208, "log10_of_the_prefactor_of_exp(−ΔH/RT)_per_s": 16.9}}}, "species": [{"species": "[Ba(OH)2]2", "name": "dihydroxobarium dimer", "formula": "H4Ba2O4", "spin": "singlet", "starts_relaxed": {"by the learned potential": 72, "by DFT, until clearly higher": 3}, "in_PBE0-D3(BJ)": {"bonds_to_the_centre": [{"ligand": "OH", "count": 1, "distances_Å": {"Ba–O": 2.296}, "bond_order": 0.31, "relaxed_force_constant_N_per_m": 160, "ligand's_intrinsic_charge_e": -0.98}, {"ligand": "OH", "count": 3, "binds": "bridging", "distances_Å": {"Ba–O": [2.396, 2.69]}, "sum_of_those_bonds'_orders": 0.37, "ligand's_intrinsic_charge_e": -0.94}], "angles_degrees": {"O–Ba–O": [73, 137]}, "distance_between_the_centres_Å": 3.494, "bond_order_between_the_centres": 0.0, "centre's_charge_e": {"intrinsic": 1.91, "Bader": 1.65}, "dipole_moment_D": 8.64, "highest_filled_level_eV": -6.05, "orbital_gap_eV": 5.03, "zero_point_energy_kJ_per_mol": 124.7, "entropy_at_298_K_J_per_mol_K": 468, "strongest_harmonic_infrared_bands_[cm⁻¹,km/mol]": [[187, 267], [250, 202], [335, 312], [347, 294], [447, 272]], "atoms_Å": "Ba 0.000 0.000 0.000; O -0.006 -0.430 2.256; H -0.008 -0.608 3.193; O -1.221 -0.987 -2.185; H -1.854 -1.701 -2.225; Ba 0.006 0.649 -3.433; O 1.807 -0.001 -1.993; H 2.737 -0.209 -1.933; O -0.576 2.082 -1.602; H -0.877 2.950 -1.343"}}, {"species": "Ba(OH)2", "name": "dihydroxobarium", "formula": "H2BaO2", "spin": "singlet", "starts_relaxed": {"by the learned potential": 32, "by DFT, until clearly higher": 3}, "in_PBE0-D3(BJ)": {"bonds_to_the_centre": [{"ligand": "OH", "count": 2, "distances_Å": {"Ba–O": 2.255}, "bond_order": 0.34, "relaxed_force_constant_N_per_m": 178, "ligand's_intrinsic_charge_e": -0.98}], "angles_degrees": {"O–Ba–O": [124]}, "centre's_charge_e": {"intrinsic": 1.96, "Bader": 1.61}, "dipole_moment_D": 4.15, "highest_filled_level_eV": -6.75, "orbital_gap_eV": 5.75, "zero_point_energy_kJ_per_mol": 62.0, "entropy_at_298_K_J_per_mol_K": 311, "strongest_harmonic_infrared_bands_[cm⁻¹,km/mol]": [[332, 129], [365, 148], [384, 286], [445, 271], [480, 85]], "atoms_Å": "Ba 0.000 0.000 0.000; O -0.418 -0.419 -2.176; H -0.784 -0.706 -3.009; O -1.315 -0.676 1.702; H -2.001 -1.053 2.249"}}], "notes_on_the_results": {"remarks": ["The dimer is bridged by 3 OH."]}, "run_times": ["search over shapes, conformers and spins, with the learned potential OrbMol-v2, 2 runs (5 to 10 atoms): 21 to 117 s each on 4 vCPUs (AMD EPYC).", "PBE0-D3(BJ) relaxations and vibrations, in the DFT code (10 atoms): 382 s on 8 vCPUs (AMD EPYC).", "single points in four functionals, with PBE0's charges and bond orders, in the DFT code (10 atoms): 138 s on 8 vCPUs (AMD EPYC).", "PBE0-D3(BJ) relaxations and vibrations, in the DFT code (5 atoms): 132 s on 4 vCPUs (AMD EPYC).", "single points in four functionals, with PBE0's charges and bond orders, in the DFT code (5 atoms): 46 s on 4 vCPUs (AMD EPYC).", "PBE0 single points without and with spin–orbit coupling, in the DFT code, 2 runs (5 to 10 atoms): 6 to 10 s each on 4 vCPUs (AMD EPYC).", "CCSD(T) in a triple-zeta basis, and MP2 in a quadruple-zeta one, in the DFT code (10 atoms): 296 s on 16 vCPUs (AMD EPYC).", "CCSD(T) in a triple-zeta basis, and MP2 in a quadruple-zeta one, in the DFT code (5 atoms): 12 s on 8 vCPUs (AMD EPYC)."]}